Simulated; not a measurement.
{"formula": "Y3Mg2Pt3", "space_group": "P6_3/mcm", "property": "electric field gradients and quadrupole couplings", "method": {"name": "r²SCAN", "program": "dft", "known_error": "These runs use's own PAW data, which differ from the ground state's."}, "notes": ["The gradients are for atoms at rest. Vzz is the tensor's principal value of largest size. A coupling is the size of eQVzz/h, for the isotope's tabulated quadrupole moment Q (Stone, IAEA, INDC(NDS)-0833, 2021).", "Spin–orbit coupling is left out, which can move the gradients at and beside Pt. In our tests it moved some heavy elements' by next to nothing, and Bi's in Bi₂Se₃ by over half.", "We haven't compared a gradient at Pt with measurement, so the known error doesn't cover it."], "caution": "Some of these results are doubtful; see the notes after them.", "values": {"sites": {"Y": {"Vzz_1e21_V_per_m2": 4.6, "asymmetry": 0.59}, "Mg": {"Vzz_1e21_V_per_m2": -0.13, "asymmetry": 0.0, "isotope": "25Mg", "quadrupole_coupling_size_MHz": 0.645, "highest_NQR_line_MHz": 0.194}, "Pt": {"Vzz_1e21_V_per_m2": 15.7, "asymmetry": 0.17, "Vzz_axis": "at right angles to c (towards a neighbouring Y)"}}}, "structure": {"cell": {"a": 8.347, "c": 5.759}, "sites": [["Y", "6g", 0.274, 0, 0.25], ["Mg", "4d", "1/3", "2/3", 0], ["Pt", "6g", 0.6132, 0, 0.25]], "relaxed_in": "r²SCAN", "starting_structure": "a calculated one from the Alexandria database"}, "ground_state": {"method": "r²SCAN", "program": "dft", "energy_above_hull_meV_per_atom": 39, "magnetic_order": "none"}, "notes_on_the_results": {"notes": ["By Löwdin's projections in the DFT code, Pt's d orbitals hold 9.17 electrons, and dxy + dx²−y² − (dxz + dyz)/2 − dz² is +0.06, with z along the axis of Vzz. These counts move charge from anions to cations, so they compare only between sites with like neighbours, and to about 0.03 electron. A positive imbalance makes Vzz more positive, but uneven p orbitals, which aren't counted, often outweigh it.", "The gradient at Pt is what is left of large parts that cancel.", "At Y and Mg, a coarser mesh of k-points may change the gradient by up to a quarter, or by 0.04 × 10²¹ V/m² where it is small."]}, "run_times": {"this_property": ["r²SCAN single point with electric field gradients (16 atoms, 704 k-points): 1.7 min on 4 vCPUs (Intel Xeon).", "r²SCAN single point with electric field gradients on a coarser k-mesh as a check (16 atoms, 324 k-points): 21 s on 4 vCPUs (AMD EPYC).", "r²SCAN single point (16 atoms, 324 k-points): 92 s on 4 vCPUs (Intel Xeon).", "Together these used 14 vCPU-minutes."]}}